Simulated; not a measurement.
{"formula": "Si3CCl7", "space_group": "C2/c", "property": "relaxed structure and formation energy", "method": {"name": "r²SCAN+rVV10", "program": "dft", "known_error": "On crystals of molecules or chains in our tests, it missed measured formation enthalpies by 0.07 eV per atom and volumes by 3% on average. Its competing phases and elements may have used any of our builds. Put on one zero, their energies agreed within 0.13 meV per atom in nine of ten, but about one magnetic run in fifty ended in another state."}, "notes": ["A learned potential took the relaxation's first steps, and DFT finished it. No distortion of lower symmetry was looked for, except any that an order of spins or orbitals brings, so the crystal may be unstable against one.", "The hull is built from a list of measured and predicted phases of these elements, in the same method. Most of those were relaxed by a learned potential and then loosely by DFT, which in a few left the potential's cell as it was.", "The cohesive energy is relative to free atoms, and not to free molecules.", "A label such as Si1 counts that element's sites, in the structure's order.", "The formation energy is relative to diamond Si, graphite and Cl₂ molecules.", "Our list of phases has no other structure of this formula, so none was compared.", "In a crystal of molecules, the gap in r²SCAN+rVV10 was typically 35 to 45% narrower than by G₀W₀ in our tests."], "structure": {"cell": {"a": 15.439, "b": 8.462, "c": 16.89, "beta": 102.21}, "sites": [["Si", "8f", 0.045, 0.1851, 0.3161], ["Si", "8f", 0.0677, 0.4701, 0.2185], ["Si", "8f", 0.1305, 0.4905, 0.4127], ["C", "8f", 0.0521, 0.4106, 0.3237], ["Cl", "8f", 0.0121, 0.076, 0.1], ["Cl", "8f", 0.0972, 0.2967, 0.7133], ["Cl", "8f", 0.102, 0.2847, 0.9402], ["Cl", "8f", 0.1325, 0.3538, 0.512], ["Cl", "8f", 0.161, 0.3519, 0.1742], ["Cl", "8f", 0.1669, 0.0853, 0.3281], ["Cl", "8f", 0.2545, 0.4909, 0.3886]], "relaxed_in": "r²SCAN+rVV10", "before_relaxation": {"source": "a calculated one from the Materials Project", "space_group": "C2/c", "cell": {"a": 16.421, "b": 9.019, "c": 18.166, "beta": 104.57}, "sites": [["Si", "8f", 0.0447, 0.1965, 0.3129], ["Si", "8f", 0.0639, 0.4658, 0.2215], ["Si", "8f", 0.1262, 0.4879, 0.407], ["C", "8f", 0.0515, 0.4098, 0.3206], ["Cl", "8f", 0.0071, 0.0927, 0.1091], ["Cl", "8f", 0.0909, 0.3141, 0.7158], ["Cl", "8f", 0.0984, 0.2992, 0.9303], ["Cl", "8f", 0.1281, 0.3637, 0.5016], ["Cl", "8f", 0.1525, 0.3588, 0.1805], ["Cl", "8f", 0.1603, 0.0999, 0.3252], ["Cl", "8f", 0.2452, 0.4881, 0.3903]]}}, "values": {"formation_energy_eV_per_atom": -1.186, "energy_above_hull_meV_per_atom": 67, "cohesive_energy_eV_per_atom": 4.04, "band_gap_eV": 4.31, "gap_is_direct": false, "least_direct_gap_eV": 4.38, "density_g_per_cm3": 2.12, "volume_Å3_per_atom": 24.51, "magnetic_order": "none", "dimensions_of_bonding": 0, "is_polar": false, "nearest_neighbours_Å": {"Si–C": 1.85, "Si–Cl": 2.02}, "neighbours": {"Si1": "1 C at 1.91 Å, 2 Cl at 2.03 and 2.04 Å and 1 Si at 2.37 Å [SiCCl₂, with angles of 106, 112 and 116°]", "Si2": "2 C at 1.90 and 1.91 Å, 2 Cl at 2.02 and 2.03 Å and 1 Si at 2.54 Å [SiC₂Cl₂ tetrahedron, angles 89 to 117°]", "Si3": "1 C at 1.85 Å and 3 Cl (2 at 2.03 and 1 at 2.04 Å) [SiCCl₃ tetrahedron]", "C": "4 Si (1 at 1.85, 1 at 1.90 and 2 at 1.91 Å)", "Cl1, Cl2, Cl3, Cl4, Cl5, Cl6 and Cl7": "1 Si at 2.02 to 2.04 Å"}, "lowest_mixture_of_other_formulas": [{"formula": "SiCl4", "space_group": "P2_1/c", "share_of_atoms": 0.795, "formation_energy_eV_per_atom": -1.5, "structure_is_from": "the Materials Project"}, {"formula": "SiC", "space_group": "P6_3mc", "share_of_atoms": 0.182, "formation_energy_eV_per_atom": -0.324, "structure_is_from": "the Materials Project"}, {"formula": "Si", "share_of_atoms": 0.023}], "energy_above_that_mixture_meV_per_atom": 67}, "notes_on_the_results": {"notes": ["Through its 1 C and 2 Cl, Si1 shares corners with 3 Si (Si–C–Si 102 to 116°). Through its 2 C and 2 Cl, Si2 shares an edge with 1 Si, and corners with 4 Si (Si–C–Si 102 to 129°). Through its 1 C and 3 Cl, Si3 shares corners with 3 Si (Si–C–Si 116 to 129°).", "The strongest bonds, judged by their lengths, form separate Si₆C₂Cl₁₄ groups, and the shortest contact between those is Cl–Cl at 3.32 Å.", "The relaxed crystal is itself among the listed phases, one from the Materials Project, and the Materials Project or the COD lists a sample in its space group.", "No moments survive from a start with parallel spins.", "The band gap is indirect, from Γ to the zone-boundary point k = (1, 0, 0). The least direct gap lies at the zone-boundary point k = (1, 0, 0). Here k is in the reciprocal axes of the conventional cell."]}, "run_times": {"relaxation_and_ground_state": ["The learned potential PET-MAD, first guess at the structure, which DFT may not use (44 atoms): 20 s on 4 vCPUs (AMD EPYC).", "r²SCAN+rVV10 single point (44 atoms, 15 k-points, spin-polarised): 33 s on 4 vCPUs (AMD EPYC 9R05).", "r²SCAN+rVV10 relaxation, 2 runs (44 atoms): 26 s (15 k-points, 8 steps) and 29 s (50 k-points, 2 steps) on 16 vCPUs (AMD EPYC).", "r²SCAN+rVV10 single point with band energies (44 atoms, 15 k-points, bands at 32 k-points): 32 s on 16 vCPUs (AMD EPYC).", "r²SCAN+rVV10 single point with band energies (44 atoms, 15 k-points, bands at 19 k-points): 67 s on 4 vCPUs (Intel Xeon Platinum 8488C).", "Together these used 31 vCPU-minutes."]}}